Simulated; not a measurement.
{"formula": "ZnIn12Bi3", "space_group": "P4/mmm", "property": "optical response and colour of a metal", "method": {"name": "r²SCAN", "program": "dft", "known_error": "In our tests on 21 metals, its reflectance near 633 nm missed the measured one by 4 percentage points in the median, but by 19 to 28 in copper, TiN and AuAl₂, and in an earlier test by 38 in VN."}, "notes": ["The spectrum is that of independent particles, without local fields or spin–orbit coupling. The free electrons' damping isn't calculated, but taken as 0.1 eV. The transitions between bands are smeared by 0.1 eV, and their lifetimes, which would smooth peaks and dips, are left out.", "A reflectance is a flat surface's at normal incidence, and the colour is that of its mirror reflection in daylight. They and ε are means over polarisations. The film is free-standing and has that mean ε, and the sunlight is AM1.5G. The sphere is far smaller than the wavelength, and a value for a range is a mean over photon energy. The dip is the lowest clear local minimum from 390 to 750 nm, and its place is only rough.", "The lowest plasmon is taken as the first energy at which ε₁ rises through zero with an ε₂ under 2, or under 5 if that zero is sharp. The strongest peak of energy loss can lie far higher. Over 8 eV ε₁ often grazes zero, so the plasmon can be many eV wide, and another zero could have counted. Its energy hasn't been tested against measurement."], "values": {"unscreened_plasma_energy_of_free_electrons_eV": 6.12, "least_unscreened_plasma_energy_over_polarisations_eV": 6.07, "polarisation_of_plasmon_and_onset": "none, as they are those of the mean ε", "lowest_plasmon_eV": 11.13, "interband_onset_eV": null, "reflectance_percent": {"450 nm": 83, "550 nm": 81, "633 nm": 81, "650 nm": 82}, "permittivity_at_633_nm": {"ε1": -29, "ε2": 23}, "dip_in_reflectance": {"wavelength_nm": 570, "reflectance_percent": 81}, "interband_ε2": {"0.5 eV": 236, "0.75 eV": 122, "1 eV": 72, "1.25 eV": 54, "1.5 eV": 35, "2 eV": 22, "3 eV": 9.0, "5 eV": 1.5}, "plasmonic_quality_−ε1/ε2_at_633_nm": 1.3, "colour_CIELAB": {"L*": 92, "a*": 0, "b*": -1, "C*": 1}, "sunlight_absorbed_by_an_opaque_piece_percent": 16, "daylight_through_a_10_nm_film_percent": 13, "width_of_hyperbolic_range_eV": 0.0, "absorption_of_a_small_sphere_in_water_um2_per_um3": {"400 to 700 nm": 6.3, "700 to 1350 nm": 1.4}, "mean_interband_ε2_from_800_to_2500_nm": 91}, "structure": {"cell": {"a": 5.01, "c": 17.385}, "sites": [["Zn", "1a", 0, 0, 0], ["In", "1c", 0.5, 0.5, 0], ["In", "1d", 0.5, 0.5, 0.5], ["In", "2h", 0.5, 0.5, 0.2468], ["In", "4i", 0, 0.5, 0.1105], ["In", "4i", 0, 0.5, 0.3707], ["Bi", "1b", 0, 0, 0.5], ["Bi", "2g", 0, 0, 0.2335]], "relaxed_in": "r²SCAN", "starting_structure": "a calculated one from the Alexandria database"}, "ground_state": {"method": "r²SCAN", "program": "dft", "energy_above_hull_meV_per_atom": 90, "magnetic_order": "none"}, "notes_on_the_results": {"notes": ["The free electrons' plasma energy is 6.12 eV (6.1 across c and 6.2 along c). With the transitions between bands, the lowest plasmon lies at 11.13 eV, where the mean ε₁ rises through zero and ε₂, with the free electrons' part, is 0.19.", "The mean ε₂ of the transitions between bands is already over 1 at 0.3 eV, the lowest energy that is looked at, so no onset is given. A clear window, in which it stays under 1 just above the plasmon, is looked for only where the plasmon lies under 5 eV.", "The absorption of a small sphere of it in water has no strong, clear peak between 0.5 and 5 eV, but rises to 75 μm² per μm³ by 5 eV. The sphere's plasmon needs ε₁ near −3.5 and a small ε₂."]}, "run_times": {"this_property": ["r²SCAN single point with independent-particle optics (16 atoms, 144 k-points, 228 bands, k·p interpolation between the k-points): 8.2 min on 4 vCPUs (Intel Xeon)."]}}